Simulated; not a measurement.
{"formula": "Ni8Al", "space_group": "I4/mmm", "property": "optical response and colour of a metal", "method": {"name": "r²SCAN", "program": "dft", "known_error": "In our tests on 21 metals, its reflectance near 633 nm missed the measured one by 4 percentage points in the median, but by 19 to 28 in copper, TiN and AuAl₂, and in an earlier test by 38 in VN."}, "notes": ["The spectrum is that of independent particles, without local fields or spin–orbit coupling. The free electrons' damping isn't calculated, but taken as 0.1 eV. The transitions between bands are smeared by 0.1 eV, and their lifetimes, which would smooth peaks and dips, are left out.", "A reflectance is a flat surface's at normal incidence, and the colour is that of its mirror reflection in daylight. They and ε are means over polarisations. The film is free-standing and has that mean ε, and the sunlight is AM1.5G. The sphere is far smaller than the wavelength, and a value for a range is a mean over photon energy.", "These are the figures of the magnetic order that is given, and can change much with that order. The plasma energy and colour can be far off if the moments are false.", "The lowest plasmon is taken as the first energy at which ε₁ rises through zero with an ε₂ under 2, or under 5 if that zero is sharp.", "The remaining notes are on the crystal's structure and ground state.", "r²SCAN can give a metal moments that are too large, or that the real one lacks, and can choose the wrong order."], "values": {"unscreened_plasma_energy_of_free_electrons_eV": 5.53, "least_unscreened_plasma_energy_over_polarisations_eV": 5.47, "polarisation_of_plasmon_and_onset": "none, as they are those of the mean ε", "lowest_plasmon_eV": null, "interband_onset_eV": null, "reflectance_percent": {"450 nm": 61, "550 nm": 66, "633 nm": 65, "650 nm": 65}, "permittivity_at_633_nm": {"ε1": -9.8, "ε2": 21}, "interband_ε2": {"0.5 eV": 86, "0.75 eV": 45, "1 eV": 37, "1.25 eV": 35, "1.5 eV": 27, "2 eV": 21, "3 eV": 11, "5 eV": 5.2}, "plasmonic_quality_−ε1/ε2_at_633_nm": 0.46, "colour_CIELAB": {"L*": 85, "a*": -1, "b*": 3, "C*": 3}, "sunlight_absorbed_by_an_opaque_piece_percent": 30, "daylight_through_a_10_nm_film_percent": 21, "width_of_hyperbolic_range_eV": 0.0, "absorption_of_a_small_sphere_in_water_um2_per_um3": {"400 to 700 nm": 16, "700 to 1350 nm": 3.9}, "mean_interband_ε2_from_800_to_2500_nm": 42}, "structure": {"cell": {"a": 7.411, "c": 3.506}, "sites": [["Ni", "8h", 0.3322, 0.3322, 0], ["Ni", "8i", 0.3348, 0, 0], ["Al", "2a", 0, 0, 0]], "relaxed_in": "r²SCAN", "starting_structure": "a calculated one from the Alexandria database"}, "ground_state": {"method": "r²SCAN", "program": "dft", "energy_above_hull_meV_per_atom": 24, "magnetic_order": "ferromagnetic"}, "notes_on_the_results": {"notes": ["The DFT code found the electrons' ground state again for the spectrum, with its own PAW datasets, at the structure that an earlier build had relaxed. The spectrum's ε₁ includes, at each photon energy, the part from the empty bands above those that are summed, and from the atoms' cores where their datasets allow that.", "The free electrons' plasma energy is 5.53 eV (5.5 across c and 5.6 along c). The mean ε₁ first rises through zero at 4.73 eV, but with an ε₂ of 4.4 that is too damped to count as a plasmon. With such a loss a zero counts only if its width is under a fifth of its energy, and this one's width is 1.56 eV. The mean ε has no plasmon up to 24 eV.", "Up to 8 eV, the mean ε₂ of the transitions between bands has a local peak of 8.0 at 5.8 eV. It is already over 1 at 0.3 eV, the lowest energy that is looked at, so no onset is given.", "At 633 nm, depending on the polarisation, it reflects 64% across c and 67% along c, a contrast of 3 points.", "Between 0.5 and 5 eV, a small sphere of it in water absorbs with its most prominent peak at 4.32 eV, where its cross-section for each volume is 90 μm² per μm³ and ε is −2.0 + 4.6i. The sphere's plasmon needs ε₁ near −3.5 and a small ε₂."]}, "run_times": {"this_property": ["r²SCAN single point with independent-particle optics (9 atoms, 1,029 k-points, 76 empty bands, k·p interpolation between the k-points, spin-polarised): 97 s on 16 vCPUs (Intel Xeon)."]}}